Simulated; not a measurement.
{"reaction": "HfCl3(NHEt) → HfCl3(NH2) + C2H4", "what": "Loss of an alkene from NHEt in trichloro(ethylamido)hafnium, in the gas", "ligands": {"NHEt": "ethylamido", "NH2": "amido"}, "about": "Each species is calculated as one uncharged molecule in vacuum, in its lowest form found, whatever its form in a real solid, liquid or vapour. Molecules are chosen to fill series, and some have never been made.", "series": ["Loss of an alkene from NHEt in MCl3(NHEt), in the gas", "Loss of an alkene from X in HfCl3X, in the gas"], "method": {"program": "The DFT code, in Gaussian basis sets, with all electrons and scalar relativity (X2C).", "structures": "Shapes, conformers and spins were searched with the learned potential OrbMol-v2. The lowest few of each spin were then relaxed in PBE0-D3(BJ), which also gave the harmonic vibrations. That used x2c-TZVPPall on C and H, and the energies' basis on other atoms.", "energies": "Single points on those structures, each with a search for lower electronic states, in x2c-TZVPPall (quadruple zeta from K on) with added diffuse functions, and with no counterpoise correction. Open shells are unrestricted, and so is a singlet where that lowers it. Each species has the spin that is lowest in ωB97M-V, which is the main method. ωB97M(2) is a double hybrid.", "CCSD(T)": "On restricted Hartree–Fock orbitals, in x2c-TZVPPall, plus MP2's change on going to x2c-QZVPPall with added diffuse functions. Hf to Hg instead have cc-pwCVTZ-PP and cc-pwCVQZ-PP, with core potentials. The valence is correlated, with any shells just under it, and the rest is frozen. It isn't extrapolated to a complete basis.", "thermal_terms": "An ideal gas at 1 bar, of rigid rotors with PBE0-D3(BJ)'s unscaled harmonic vibrations. The entropy of modes under about 100 cm⁻¹ is damped by Grimme's formula. Only one conformer counts, so entropies and free energies of floppy molecules are rough. All the methods share these terms, and the spin–orbit shift.", "charges_and_bond_orders": "Intrinsic charges and spin populations come from the DFT code's own form of intrinsic atomic orbitals, and bond orders are Wiberg–Mayer indices in similar orbitals.", "spin_orbit_coupling": "Its shift is that of self-consistent two-component PBE0, in a triple-zeta basis with spin–orbit core potentials on heavy atoms. A light degenerate radical has its first-order lowering instead, and a free F, Cl or Br atom has its hydride's shift plus that lowering (an atom's from the DFT code's built-in PBE atom)."}, "check_against_measurements": "This kind of step is unchecked, as the check had no such case. On 16 measured enthalpies of reductive elimination (of H2, CH4, SiH4 or a halogen, mostly from groups 13 and 14), ωB97M-V is off by a mean of 11 kJ/mol (3.7%), and passes the marks that were set beforehand.", "check_of_the_search": "Of 139 random reactions that were searched again, with 2.5 times the effort and other random starts, 0 of 263 species and 2 of 32 saddles came out over 4 kJ/mol lower. The largest fall in a barrier was 41 kJ/mol (13%). The reaction enthalpies moved by a mean of 0.1 kJ/mol (0.04%). That leaves out 1 whose repeat hadn't ended.", "products_less_reactants": {"enthalpy_at_298_K_kJ_per_mol": {"ωB97M-V": 71.4, "PBE0-D3(BJ)": 87.2, "r²SCAN-D4": 77.9, "ωB97M(2)": 76.9, "CCSD(T)": 70.8}, "agreement": "The 5 values agree on its sign. They span 16 kJ/mol, or 23% of ωB97M-V's.", "its_parts_kJ_per_mol": {"ωB97M-V electronic energy": 84.9, "spin–orbit shift": 0.0, "PBE0-D3(BJ) zero-point energy": -17.4, "heating to 298 K": 3.9}, "PBE0-D3(BJ)_entropy_at_298_K_J_per_mol_K": 159, "ωB97M-V_Gibbs_energy_at_1_bar_kJ_per_mol": {"298 K": 24, "500 K": -11, "700 K": -45}, "D3(BJ)_dispersion's_part_of_PBE0's_value_kJ_per_mol": 10.7}, "barrier": {"path": "One step, in the reactant's spin, in which a hydrogen moves from the alkyl group's second carbon to the ligand's donor atom, whose bond to that group breaks. No other mechanism was searched, and one may be faster.", "search": "It's the lowest found in 16 tries with the learned potential OrbMol-v2, refined in PBE0-D3(BJ). It was followed downhill to both sides in PBE0-D3(BJ) too.", "check_against_measurements": "This kind of step is unchecked, as the check had no such case. A check on 9 measured activation energies (of β-hydride elimination from alkyls of B, Al and Ga, and of the decay of SiH4, Si2H6 and GeH4) missed its marks, as only 5 gave a saddle in PBE0. With ωB97M-V added for such saddles, 9 of the same cases give one, and ωB97M-V is off by a mean of 10 kJ/mol (6.3%), and most on Si2H6, whose saddle lies under its products. Its changes between like molecules are 83% off, and too few are clear for a verdict.", "from_the_separate_reactants_to_the_saddle_without_tunnelling": {"enthalpy_at_298_K_kJ_per_mol": {"ωB97M-V": 310.8, "PBE0-D3(BJ)": 303.6, "r²SCAN-D4": 286.0, "ωB97M(2)": 310.4, "CCSD(T)": 309.6}, "agreement": "The 5 values agree on its sign. They span 25 kJ/mol, or 8% of ωB97M-V's.", "its_parts_kJ_per_mol": {"ωB97M-V electronic energy": 334.3, "spin–orbit shift": 0.0, "PBE0-D3(BJ) zero-point energy": -23.9, "heating to 298 K": 0.4}, "PBE0-D3(BJ)_entropy_at_298_K_J_per_mol_K": 2, "ωB97M-V_Gibbs_energy_at_1_bar_kJ_per_mol": {"298 K": 310, "500 K": 309, "700 K": 307}, "D3(BJ)_dispersion's_part_of_PBE0's_value_kJ_per_mol": -1.9}, "saddle_in_PBE0-D3(BJ)": {"imaginary_wavenumber_cm⁻¹": 1892, "breaking": [{"bond": "C–H", "length_Å": 1.318, "order": 0.44}, {"bond": "N–C", "length_Å": 2.167, "order": 0.39}], "forming": [{"bond": "N–H", "length_Å": 1.473, "order": 0.3}], "moving_hydrogen's_intrinsic_charge_e": 0.31, "centre's_intrinsic_charge_e": 1.25, "atoms_Å": "Hf 0.000 0.000 0.000; Cl -1.331 -0.342 -1.902; Cl -0.242 2.175 0.813; Cl 2.242 -0.553 -0.330; C -2.896 -2.706 0.616; C -2.979 -1.431 1.182; N -0.822 -1.228 1.260; H -3.123 -2.822 -0.436; H -3.023 -3.572 1.253; H -1.638 -2.326 0.712; H -3.148 -0.558 0.567; H -3.067 -1.279 2.250; H -0.636 -1.556 2.200"}}, "rates": {"method": "Transition-state theory for this one path, with no tunnelling or recrossing. It's capped where the step or its reverse would outrun the collisions of hard spheres 5 Å across. It's the forward rate alone, in the high-pressure limit, so a small molecule at a reactor's pressure can be far slower, and a surface far faster. The rates aren't checked against measurements, and an error of 10 kJ/mol changes one 8-fold at 300 °C. The methods share their entropies, whose error can be tenfold too, and isn't in the spread.", "200 °C": {"log10_of_the_rate_per_s": {"ωB97M-V": -21.2, "PBE0-D3(BJ)": -20.4, "r²SCAN-D4": -18.4, "ωB97M(2)": -21.1, "CCSD(T)": -21.0}, "spread_across_methods_in_powers_of_ten": 2.7, "in_ωB97M-V": {"set_by": "the saddle", "ΔH_kJ_per_mol": 312, "log10_of_the_prefactor_of_exp(−ΔH/RT)_per_s": 13.3}}, "300 °C": {"log10_of_the_rate_per_s": {"ωB97M-V": -15.0, "PBE0-D3(BJ)": -14.4, "r²SCAN-D4": -12.8, "ωB97M(2)": -15.0, "CCSD(T)": -14.9}, "spread_across_methods_in_powers_of_ten": 2.3, "in_ωB97M-V": {"set_by": "the saddle", "ΔH_kJ_per_mol": 313, "log10_of_the_prefactor_of_exp(−ΔH/RT)_per_s": 13.5}}, "400 °C": {"log10_of_the_rate_per_s": {"ωB97M-V": -10.7, "PBE0-D3(BJ)": -10.2, "r²SCAN-D4": -8.8, "ωB97M(2)": -10.7, "CCSD(T)": -10.6}, "spread_across_methods_in_powers_of_ten": 1.9, "in_ωB97M-V": {"set_by": "the saddle", "ΔH_kJ_per_mol": 314, "log10_of_the_prefactor_of_exp(−ΔH/RT)_per_s": 13.6}}}, "species": [{"species": "HfCl3(NHEt)", "name": "trichloro(ethylamido)hafnium", "formula": "C2H6Cl3HfN", "spin": "singlet", "starts_relaxed": {"by the learned potential": 24, "by DFT, until clearly higher": 2}, "in_PBE0-D3(BJ)": {"bonds_to_the_centre": [{"ligand": "Cl", "count": 2, "distances_Å": {"Hf–Cl": 2.331}, "bond_order": 0.99, "relaxed_force_constant_N_per_m": 237, "ligand's_intrinsic_charge_e": -0.36}, {"ligand": "Cl", "count": 1, "distances_Å": {"Hf–Cl": 2.32}, "bond_order": 1.05, "relaxed_force_constant_N_per_m": 246, "ligand's_intrinsic_charge_e": -0.34}, {"ligand": "NHEt", "count": 1, "distances_Å": {"Hf–N": 1.971}, "bond_order": 1.15, "relaxed_force_constant_N_per_m": 380, "ligand's_intrinsic_charge_e": -0.22}], "angles_degrees": {"Cl–Hf–Cl": [109, 113], "Cl–Hf–N": [106, 107]}, "centre's_charge_e": {"intrinsic": 1.28, "Bader": 2.43}, "dipole_moment_D": 3.13, "highest_filled_level_eV": -7.69, "orbital_gap_eV": 6.18, "zero_point_energy_kJ_per_mol": 224.5, "entropy_at_298_K_J_per_mol_K": 456, "strongest_harmonic_infrared_bands_[cm⁻¹,km/mol]": [[378, 73], [387, 84], [514, 84], [633, 60], [1127, 64]], "atoms_Å": "Hf 0.000 0.000 0.000; Cl -0.940 -0.402 -2.095; Cl -0.716 2.081 0.768; Cl 2.307 -0.248 0.034; C -2.654 -2.909 0.931; C -2.173 -1.555 1.412; N -0.742 -1.361 1.217; H -2.443 -3.036 -0.133; H -3.729 -3.017 1.087; H -2.152 -3.713 1.475; H -2.705 -0.766 0.867; H -2.427 -1.408 2.467; H -0.188 -2.029 1.738"}}, {"species": "HfCl3(NH2)", "name": "amidotrichlorohafnium", "formula": "H2Cl3HfN", "spin": "singlet", "starts_relaxed": {"by the learned potential": 24, "by DFT, until clearly higher": 3}, "in_PBE0-D3(BJ)": {"bonds_to_the_centre": [{"ligand": "Cl", "count": 3, "distances_Å": {"Hf–Cl": 2.32}, "bond_order": 1.04, "relaxed_force_constant_N_per_m": 237, "ligand's_intrinsic_charge_e": -0.34}, {"ligand": "NH2", "count": 1, "distances_Å": {"Hf–N": 1.981}, "bond_order": 1.15, "relaxed_force_constant_N_per_m": 374, "ligand's_intrinsic_charge_e": -0.27}], "angles_degrees": {"Cl–Hf–Cl": [110, 114], "Cl–Hf–N": [107, 109]}, "centre's_charge_e": {"intrinsic": 1.31, "Bader": 2.45}, "dipole_moment_D": 2.62, "highest_filled_level_eV": -8.35, "orbital_gap_eV": 6.73, "zero_point_energy_kJ_per_mol": 72.9, "entropy_at_298_K_J_per_mol_K": 396, "strongest_harmonic_infrared_bands_[cm⁻¹,km/mol]": [[382, 136], [475, 179], [666, 92], [1534, 62], [3564, 83]], "atoms_Å": "Hf 0.000 0.000 0.000; Cl 0.417 -2.214 -0.552; Cl -0.818 1.278 -1.755; Cl 1.936 0.978 0.845; N -1.392 -0.008 1.410; H -1.541 -0.750 2.081; H -2.054 0.735 1.586"}}, {"species": "C2H4", "name": "ethylene", "formula": "C2H4", "smiles": "C=C", "spin": "singlet"}], "run_times": ["search over shapes, conformers and spins, with the learned potential OrbMol-v2, 3 runs (6 to 13 atoms): 14 to 55 s each on 4 vCPUs (AMD EPYC).", "PBE0-D3(BJ) relaxations and vibrations, in the DFT code (13 atoms): 202 s on 8 vCPUs (AMD EPYC).", "single points in four functionals, with PBE0's charges and bond orders, in the DFT code, 2 runs (13 atoms): 95 to 191 s each on 8 vCPUs (AMD EPYC).", "PBE0-D3(BJ) relaxations and vibrations, in the DFT code, 2 runs (6 to 7 atoms): 10 to 438 s each on 4 vCPUs (AMD EPYC).", "single points in four functionals, with PBE0's charges and bond orders, in the DFT code, 2 runs (6 to 7 atoms): 17 to 83 s each on 4 vCPUs (AMD EPYC).", "PBE0 single points without and with spin–orbit coupling, in the DFT code, 2 runs (13 atoms): 9 to 25 s each on 8 vCPUs (AMD EPYC).", "CCSD(T) in a triple-zeta basis, and MP2 in a quadruple-zeta one, in the DFT code, 3 runs (7 to 13 atoms): 29 to 428 s each on 16 vCPUs (AMD EPYC).", "PBE0 single points without and with spin–orbit coupling, in the DFT code, 2 runs (6 to 7 atoms): 3 to 9 s each on 4 vCPUs (AMD EPYC).", "CCSD(T) in a triple-zeta basis, and MP2 in a quadruple-zeta one, in the DFT code (6 atoms): 5 s on 4 vCPUs (AMD EPYC).", "search for the saddle point, with the learned potential OrbMol-v2 (13 atoms): 106 s on 4 vCPUs (AMD EPYC).", "PBE0-D3(BJ) saddle search and vibrations, in the DFT code (13 atoms): 1,145 s on 8 vCPUs (Intel Xeon)."]}